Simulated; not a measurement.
{"formula": "NbNi4Ga", "space_group": "C2/m", "property": "relaxed structure and formation energy", "method": {"name": "r²SCAN", "program": "dft", "known_error": "On alloys and other crystals with few anions or none in our tests, it missed measured formation enthalpies by 0.05 eV per atom and volumes by 1.5% on average. Its competing phases and elements may have used any of our builds. Put on one zero, their energies agreed within 0.13 meV per atom in nine of ten, but about one magnetic run in fifty ended in another state."}, "notes": ["A learned potential took the relaxation's first steps, and DFT finished it. No distortion of lower symmetry was looked for, except any that an order of spins or orbitals brings, so the crystal may be unstable against one.", "The hull is built from a list of measured and predicted phases of these elements, in the same method. Most of those were relaxed by a learned potential and then loosely by DFT, which in a few left the potential's cell as it was.", "In our tests the cohesive energies of 22 transition metals missed by 0.4 eV per atom on average, and a compound carries its elements' errors in proportion.", "The states at the Fermi level are averaged over about 0.1 eV.", "A label such as Ni1 counts that element's sites, in the structure's order.", "The formation energy is relative to bcc Nb, ferromagnetic fcc Ni and α-Ga.", "Our list of phases has no other structure of this formula, so none was compared."], "values": {"formation_energy_eV_per_atom": -0.245, "energy_above_hull_meV_per_atom": 90, "cohesive_energy_eV_per_atom": 4.89, "band_gap_eV": 0.0, "states_at_fermi_level_per_eV_per_atom": 0.67, "unenhanced_sommerfeld_coefficient_mJ_per_K2_per_mol_of_atoms": 1.57, "density_g_per_cm3": 9.04, "volume_Å3_per_atom": 12.17, "magnetic_order": "none", "dimensions_of_bonding": 3, "is_polar": false, "nearest_neighbours_Å": {"Ni–Ga": 2.52, "Ni–Ni": 2.53, "Nb–Ni": 2.56}, "neighbours": {"Nb": "10 Ni (8 at 2.56 and 2 at 2.59 Å) and 2 Ga at 2.71 Å [cuboctahedron]", "Ni1": "7 Ni at 2.53 to 2.74 Å, 3 Nb (2 at 2.56 and 1 at 2.59 Å) and 2 Ga at 2.56 Å [cuboctahedron]", "Ni2": "3 Ga (2 at 2.52 and 1 at 2.63 Å), 7 Ni at 2.53 to 2.74 Å and 2 Nb at 2.56 Å [cuboctahedron]", "Ga": "10 Ni (4 at 2.52, 4 at 2.56 and 2 at 2.63 Å) and 2 Nb at 2.71 Å [cuboctahedron]"}, "shortest_distances_of_other_pairs_Å": {"Nb–Nb": 3.45, "Ga–Ga": 3.45}, "lowest_mixture_of_other_formulas": [{"formula": "NbNi6Ga", "space_group": "P4/mmm", "share_of_atoms": 0.667, "formation_energy_eV_per_atom": -0.303, "structure_is_by_analogy": true}, {"formula": "Ni2NbGa", "space_group": "P6_3/mmc", "share_of_atoms": 0.333, "formation_energy_eV_per_atom": -0.4, "structure_is_from": "Alexandria"}], "energy_above_that_mixture_meV_per_atom": 90}, "structure": {"cell": {"a": 8.273, "b": 3.45, "c": 5.411, "beta": 108.96}, "sites": [["Nb", "2a", 0, 0, 0], ["Ni", "4i", 0.3313, 0, 0.1648], ["Ni", "4i", 0.3355, 0, 0.6615], ["Ga", "2c", 0, 0, 0.5]], "relaxed_in": "r²SCAN", "before_relaxation": {"source": "a calculated one from the Alexandria database", "space_group": "C2/m", "cell": {"a": 8.371, "b": 3.496, "c": 5.462, "beta": 108.8}, "sites": [["Nb", "2a", 0, 0, 0], ["Ni", "4i", 0.3311, 0, 0.1644], ["Ni", "4i", 0.3356, 0, 0.6622], ["Ga", "2c", 0, 0, 0.5]]}}, "notes_on_the_results": {"notes": ["No lower state came from starting with parallel or opposed spins."]}, "run_times": {"relaxation_and_ground_state": ["The learned potential PET-OMat, first guess at the structure, which DFT may not use (6 atoms): 8 s on 4 vCPUs (AMD EPYC).", "r²SCAN single point, 10 runs (6 atoms): from 8 s (120 k-points, spin-polarised) to 25 s (1,280 k-points) on 4 vCPUs (AMD EPYC), summing to 2.5 min.", "r²SCAN single point, 2 runs (12 atoms, 240 k-points, spin-polarised, light settings): 12 to 16 s each on 16 vCPUs (AMD EPYC).", "r²SCAN relaxation, 2 runs (6 atoms): 11 s (576 k-points, 6 steps) and 19 s (1,280 k-points, 5 steps) on 16 vCPUs (AMD EPYC).", "r²SCAN single point with band energies (6 atoms, 576 k-points, bands at 761 k-points): 12 s on 16 vCPUs (AMD EPYC).", "Together these used 29 vCPU-minutes."]}}